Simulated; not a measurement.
{"formula": "MgMn4O8", "space_group": "R-3m", "property": "magnetocrystalline anisotropy and orbital moments", "method": {"name": "r²SCAN with spin–orbit coupling, in the projected form, by second variation, without the spins' canting", "program": "dft", "known_error": "On insulators with first-row d³ or high-spin d⁵ ions in our tests, it missed the measured anisotropy by up to 0.35 meV per magnetic atom. On eight of those in the DFT code, second variation missed by up to 0.13 meV, which was half of that crystal's measured value, and gave the wrong sign for one with a tiny anisotropy. r²SCAN has no unique form for spins that can tilt. On 60 random magnets with small cells, in the DFT code but with older PAW data and coarser k-meshes, the spin–orbit part in its multicollinear form, which we trust less, differed from the projected form's by a median of 21%, and had the other sign for 6."}, "notes": ["These values belong to the calculated collinear order, which may well not be the real one, and another order would have others.", "The anisotropy is for 0 K, and includes the dipolar energy. We haven't tested the orbital moments against measurements.", "The remaining notes are on the crystal's structure and ground state.", "In our tests on oxides, the gap in r²SCAN with a U missed measured ones by 0.5 eV on average, and was about as often too wide as too narrow.", "r²SCAN+U can choose the wrong magnetic order, or give one to a crystal that really has none."], "caution": "Some of these results are doubtful; see the notes after them.", "values": {"anisotropy_constant_MJ_per_m3": 0.31, "anisotropy_energy_meV_per_magnetic_atom": 0.07, "easy_axis": "c", "direction_is_clear_of_the_known_error": false, "orbital_moments_μB": {"spins along c": {"Mn1": -0.001, "Mn2": -0.012, "O1": -0.003}, "spins along a": {"Mn1": -0.004, "Mn2": -0.01, "O1": -0.003}}}, "structure": {"cell": {"a": 5.853, "c": 14.742}, "sites": [["Mg", "3a", 0, 0, 0], ["Mn", "3b", 0, 0, 0.5], ["Mn", "9d", 0.5, 0, 0.5], ["O", "6c", 0, 0, 0.2323], ["O", "18h", 0.1499, 0.8501, 0.097]], "relaxed_in": "r²SCAN+U (U = 1.7 eV on Mn)", "starting_structure": "a calculated one from the Alexandria database"}, "ground_state": {"method": "r²SCAN+U", "program": "dft", "energy_above_hull_meV_per_atom": 78, "magnetic_order": "antiferromagnetic", "kind_of_order_is_decided_in_this_method": false}, "notes_on_the_results": {"notes": ["In the calculated order, spins are opposed in all of the Mn1–Mn2 pairs at 2.93 Å and in none of the Mn2–Mn2 pairs at 2.93 Å. An element's sites are numbered as they come in the structure. The real crystal's pattern can be another.", "Spin–orbit coupling is added to the collinear state by second variation. In r²SCAN the spin moments within atomic spheres are Mn1 ±4.05, Mn2 ±2.51 μB. This calculation leaves out the U, so its moments and gap differ from the ground state's. Without spin–orbit coupling, and on a rough k-mesh, the gap is about 0.1 eV.", "The easy axis comes out as c. Spins at right angles to it, along a, cost 0.070 meV per magnetic atom more, so K = 0.306 MJ/m³, to within about 0.004 from the k-points and their smearing. In our tests on insulators semilocal functionals have missed by as much as this K, so which direction is easiest is in some doubt.", "In meV per magnetic atom, the energy along a less that along c is made of +0.057 from spin–orbit coupling in second variation and +0.013 from the dipolar fields between the atoms (without a sample's shape). Half the change in each element's spin–orbit energy is Mg +0.000, Mn +0.053, O +0.004. That splits what two elements cause together equally between them, and would add up to the first part if second order were exact.", "Orbital moments are means over a site's atoms, projected on orthogonalised (Löwdin) atomic orbitals, in second variation, and positive where parallel to the atom's spin.", "The dipolar part is summed over the spin density of the run without spin–orbit coupling. It leaves out each atom's field on itself, taking an atom to be all the points that lie nearest to it. With touching spheres as the atoms, it would be +0.019 meV per magnetic atom, in place of +0.013.", "In its projected form, r²SCAN sees the spin density only along the direction that is being tested, so a tilt of the spins away from that direction has no exchange field. Symmetry lets the spins cant when they lie along some of these directions. The projected form leaves out the energy of that canting, which can exceed the whole anisotropy, and reverse its sign. Second variation in the multicollinear form, which includes canting but can also give an ion a false anisotropy, above all one of spin ½, would make the whole energy along a less that along c +0.065 meV per magnetic atom, in place of +0.070.", "The finest k-mesh has 1,568 points, with a smearing of 0.1 eV. The directions are compared by their free energies at that smearing. The PAW data and the cutoff, of 594 eV, are the defaults of the DFT code.", "The remaining notes are on the crystal's structure and ground state.", "Another structure of this formula, one from the Materials Project in space group R-3m too but with its atoms arranged differently, lies 26 meV per atom below the crystal.", "The magnetic order is undecided, since the lowest states are too close to rank with confidence.", "The gap depends on the order: in r²SCAN+U and on the same k-points, another state, with a net moment of 4.0 μB per formula unit, has a gap that is 0.16 eV narrower."]}, "run_times": {"this_property": ["r²SCAN single point, 2 runs (26 atoms, spin-polarised): 10 s (64 k-points) and 20 s (196 k-points) on 8 vCPUs (Intel Xeon).", "NumPy and SciPy, dipolar sum over the spin density: 8 s on 8 vCPUs (Intel Xeon).", "r²SCAN single point with force-theorem magnetic anisotropy, continued from the converged state, 2 runs (26 atoms, 196 k-points, 1,568-point k-mesh for the non-self-consistent bands, spin-polarised): 4.8 to 6.7 min each on 8 vCPUs (Intel Xeon).", "Together these used 97 vCPU-minutes."]}}